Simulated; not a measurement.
{"formula": "ZnSe2O5", "space_group": "Pbcn", "property": "point defect", "of": {"defect": "Li on Zn's site"}, "method": {"name": "r²SCAN supercell at one k-point, searched from several starting structures in PBEsol, corrected for its size, and set against HSE06's band edges", "program": "VASP 6.6.1, with our DFT code for the band edges and the permittivity, and pydefect 0.10.1 for the correction", "known_error": "Twenty-four acceptors' levels were 0.26 eV from measured ones on average, and mostly too deep; formation energies were 0.5 eV off for Schottky and Frenkel pairs, nearly all in halides, and a like calculation of neutral oxygen vacancies was 0.8 eV off."}, "notes": ["Charges from +1 to −1 were calculated, in a supercell of 128 atoms whose images lie 12.5 Å apart. There, at one mean-value k-point, away from Γ, VASP relaxed ten defect structures with PBEsol, and then, with r²SCAN, the best at each charge that the defect held. A relaxation stops, often at its first step in the second functional, once it is predicted to gain under 4 meV more in the first or 8 meV in the second, and that gain is counted. One that runs out of steps may have up to 50 meV left. The size correction (after Kumagai and Oba) uses a static permittivity of 9.5 to 15.0 by axis.", "The remaining notes are on the crystal's structure and ground state.", "The gap in r²SCAN is typically 20 to 30% too narrow, by our tests."], "caution": "Some of these results are doubtful; see the notes after them.", "values": {"host_band_gap_eV": 4.41, "stable_charges": [0, -1], "further_charges_may_be_stable": true, "transition_levels": [{"charges": "0/-1", "above_valence_band_eV": null, "below_conduction_band_eV": null}], "formation_energy_with_fermi_level_at_valence_band_top_eV": {"0": null, "-1": 1.87}, "formation_energy_with_fermi_level_in_mid_gap_eV": -0.33, "growth_for_these_energies": {"chemical_potentials_from_elements_at_0_K_eV": {"Li": -3.47, "Zn": -2.72}, "in_equilibrium_with": ["elemental Se", "solid ZnSeO₃ from the Materials Project", "solid Li₂Se₂O₅ (structure by analogy)"]}}, "structure": {"cell": {"a": 6.801, "b": 10.436, "c": 6.055}, "sites": [["Zn", "4c", 0, 0.0597, 0.25], ["Se", "8d", 0.1319, 0.3453, 0.0296], ["O", "4c", 0, 0.4309, 0.25], ["O", "8d", 0.1579, 0.0668, 0.5448], ["O", "8d", 0.1951, 0.2097, 0.1569]], "relaxed_in": "r²SCAN", "starting_structure": "a calculated one from the Materials Project"}, "ground_state": {"method": "r²SCAN", "program": "our DFT code", "energy_above_hull_meV_per_atom": 0, "magnetic_order": "none"}, "notes_on_the_results": {"notes": ["Aligned by the mean electrostatic potential, HSE06's valence-band top lies 0.54 eV below r²SCAN's, and its conduction-band bottom 0.36 eV above r²SCAN's, whose gap is 3.50 eV with the supercell's settings. Unless it is said below, a deep level stays put while those edges move, so its depth changes by that edge's shift.", "The level (0/−1) isn't settled: at a charge of 0, the search for a trapped hole found only one that has at most a quarter of its orbital on any one atom, and whose depth this method can't give. Such a carrier can still be a small polaron that one atom shares with its neighbours. By r²SCAN or r²SCAN+rVV10, with the self-interaction taken out, most that we examined had over two thirds of their orbital on seven atoms. It isn't known whether the defect can turn positive.", "At a charge of −1, it has 6 O at 2.11 to 2.16 Å, where Zn had 6 O at 2.08 to 2.13 Å.", "By these energies the crystal can't form from O₂ at 1000 K and 1 bar (−1.10 eV for O), so the growth that needs the least of that gas is taken, whether or not it is the best.", "These further numbers aren't settled. A state at a charge of 0 isn't counted, since a carrier might trap itself more deeply. If it is counted, then by r²SCAN's own states, at +1, 0 and −1, (0/−1) lies 1.78 eV inside the valence band. At a charge of 0 the search for a trapped hole found one that is bound by 0.60 eV, but only 20% of it lies on its leading atom. The distortion that traps the hole costs 0.72 eV, so that its light would peak at 3.08 eV.", "These numbers aren't settled, and are only for information. With the Fermi level at the valence-band top, the formation energy came out at 1.73 eV or less at a charge of 0. A bound isn't a run's energy, but that of the next charge with a weakly bound carrier added.", "With the Fermi level at the valence-band top, the formation energy is 2.55 eV at a charge of +1. By these runs that charge is never stable, and in a larger cell the defect may not keep it.", "With the Fermi level less than 2.53 eV below the conduction-band bottom its energy is below zero, so it would form until it had pushed the Fermi level back.", "Only the nearest neighbours are listed, so longer bonds may be left out. HSE06 often makes so wide a gap too narrow, by a few tenths of an eV or, in the widest, by over 2 eV, so levels may lie further from one edge or both than is given, and one just inside the true gap may be missed. The edges' error also passes into the formation energies of charged states, and of those with a shallow or localised carrier."]}, "run_times": {"this_property": ["Our DFT code, r²SCAN single point (32 atoms, 24 k-points): 18 s on 4 vCPUs (AMD EPYC).", "Our DFT code, HSE06 single point with band energies (32 atoms, 18 k-points, bands at 1 k-point): 2.3 min on 16 vCPUs (AMD EPYC).", "Our DFT code, r²SCAN single point with band energies (32 atoms, 75 k-points, bands at 4 k-points): 12 s on 16 vCPUs (AMD EPYC).", "Our DFT code, r²SCAN DFPT Γ-point phonons, permittivity and Born charges with their ground state (32 atoms, 24 k-points, further k-points of its own for the field's response): 1.7 min on 16 vCPUs (AMD EPYC).", "pydefect, finite-size charge corrections, 17 runs: 2 to 7 s each on 4 vCPUs (AMD EPYC), summing to 52 s.", "Its runs, timed or not, include those on the perfect crystal, and any on an element, but not those behind its hull of competing phases."]}}